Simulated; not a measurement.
{"formula": "CaMnSb3", "space_group": "Pbcm", "property": "orbital make-up of the electronic states", "method": {"name": "r²SCAN, with Löwdin's projections of the states", "program": "our DFT code", "known_error": "In our tests on 61 crystals, our DFT code and VASP agreed within 0.05 eV on a centre and 1 point on a share nine times in ten, but another choice of orbitals often changes a share by 10 to 60% of itself, and typically moves a centre by 0.1 eV, or by 0.3 for an early metal's d and 0.7 for a metal's p."}, "notes": ["Our DFT code projects the states on free atoms' orbitals, made orthogonal by Löwdin's method, and our own script averages over energy, so counts and shares are approximate.", "A shell's centre is the mean energy of the middle 80% of its filled states, over all its element's atoms, and its marks are the means around their 10% and 90% points. Its count includes its share of the bonds, so a formally empty shell has one too.", "Energies are from the Fermi level, and states are counted down to −12 eV, or −17 for Sb 5s and Sb 5p. A shell may have gaps between its marks, so its centre is a mean and needn't be a level. Weight in a distant band can pull a mark far out, and the centre too.", "Densities of states are of both spins, and are converged to about 5%, except beside narrow peaks and in dips. Those at the Fermi level are averaged over about 0.1 eV, so beside a steep edge they take in its tail.", "The rest of the states lies in shells that aren't named, such as most elements' outer s, or in no orbital, as between the atoms. Most metals' empty p shells aren't projected on, so their neighbours' counts and shares take in part of that weight.", "The empty d shell of Ca is projected on for the shares, and not for the counts.", "The d shell of Ca is wide enough to take in part of the neighbours' states, so its weight at the Fermi level can be too high.", "These states are calculated without spin–orbit coupling, which would split Sb 5p.", "The remaining notes are on the crystal's structure and ground state.", "r²SCAN can give a metal moments that are too large, or that the real one lacks, and can choose the wrong order."], "caution": "The crystal's structure or ground state is in some doubt; see the notes after the results.", "structure": {"cell": {"a": 13.436, "b": 6.108, "c": 6.285}, "sites": [["Ca", "4d", 0.1858, 0.0062, 0.25], ["Mn", "4c", 0.5946, 0.25, 0], ["Sb", "4c", 0.9957, 0.25, 0], ["Sb", "4d", 0.2841, 0.4892, 0.25], ["Sb", "4d", 0.4338, 0.1333, 0.25]], "relaxed_in": "r²SCAN", "starting_structure": "a calculated one from the Alexandria database"}, "values": {"filled_shells": {"Mn 3d": {"electrons_per_atom": 5.6, "centre_eV": -3.21, "lower_mark_eV": -4.5, "upper_mark_eV": -1.3}, "Sb 5s": {"electrons_per_atom": 1.8, "centre_eV": -9.32, "lower_mark_eV": -11.3, "upper_mark_eV": -4.8}, "Sb 5p": {"electrons_per_atom": 3.8, "centre_eV": -2.79, "lower_mark_eV": -6.0, "upper_mark_eV": -0.8}}, "states_at_the_fermi_level_per_eV_per_atom": 0.23, "mean_states_per_eV_per_atom_in_ranges_from_the_fermi_level": {"−1.5 to 0 eV": 0.54, "−0.3 to 0 eV": 0.27, "0 to 0.3 eV": 0.25, "0 to 1.5 eV": 0.49}, "shares_at_the_fermi_level_percent": {"Sb 5p": 58, "Ca 3d": 19, "Mn 3d": 15, "Sb 5s": 4, "the rest": 5}, "states_at_the_fermi_level_per_eV_per_atom_of_its_element": {"Ca 3d": 0.22, "Mn 3d": 0.17, "Sb 5s": 0.015, "Sb 5p": 0.22}}, "ground_state": {"method": "r²SCAN", "program": "our DFT code", "energy_above_hull_meV_per_atom": 61, "magnetic_order": "antiferromagnetic"}, "notes_on_the_results": {"notes": ["Within 1.5 eV of the Fermi level the density of states, per eV and atom and averaged over about 0.1 eV, is highest (0.80) at −1.45 eV. Within 1.5 eV of the Fermi level it is lowest (0.17) at +0.05 eV.", "The remaining notes are on the crystal's structure and ground state.", "Against the structure on which the magnetic orders were first compared, the lowest one's relaxation strains the crystal by up to 1.7% and shifts atoms by up to 0.05 Å."]}, "run_times": {"this_property": ["Our DFT code, r²SCAN single point with density of states, 2 runs (20 atoms, 108 k-points, 605-point k-mesh for the density of states, spin-polarised): 4.4 to 7.8 min each on 16 vCPUs.", "Of these, the runs added for the analysis of the shells (methods run: r²SCAN) used 70 vCPU-minutes.", "Of these, the runs added for the analysis of the Fermi level (methods run: r²SCAN) used 2.1 vCPU-hours.", "A calculation may also rest on runs that weren't added for it."]}}